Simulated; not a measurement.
{"formula": "WPd2Au", "space_group": "R-3m", "property": "Bader charges", "method": {"name": "r²SCAN, with Bader's analysis of the density", "program": "our DFT code", "known_error": "In our tests on over 100 crystals, our DFT code's and VASP's mean charges of an element differed by 0.01 e in the median, and by about 0.3 e at most, in perchlorates, where our DFT code's match a calculation with all the electrons."}, "notes": ["A Bader charge is not an oxidation state: in a salt it's usually smaller, and in an alloy it also counts how the atoms share the space.", "Our own script averages the atoms' charges, and gives any maximum of the density on a bond between two like atoms of a non-metal or metalloid to those atoms.", "Electrons between the atoms, as in an electride, count as an atom's unless the density has a maximum there.", "The values leave out spin–orbit coupling."], "structure": {"cell": {"a": 2.805, "c": 27.687}, "sites": [["W", "3a", 0, 0, 0], ["Pd", "6c", 0, 0, 0.2539], ["Au", "3b", 0, 0, 0.5]], "relaxed_in": "r²SCAN", "starting_structure": "a calculated one from the Alexandria database"}, "values": {"mean_charges_e": {"W": 0.6, "Pd": -0.24, "Au": -0.13}, "mean_basin_volumes_Å3": {"W": 14.7, "Pd": 15.4, "Au": 17.4}}, "ground_state": {"method": "r²SCAN", "program": "our DFT code", "energy_above_hull_meV_per_atom": 88, "magnetic_order": "none"}, "run_times": {"this_property": ["Our DFT code, r²SCAN single point with Bader charges (4 atoms, 3,456 k-points): 12 s on 4 vCPUs (AMD EPYC)."]}}